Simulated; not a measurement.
{"formula": "CaNiIn", "space_group": "Pnma", "property": "optical response and colour of a metal", "method": {"name": "r²SCAN", "program": "dft", "known_error": "In our tests on 21 metals, its reflectance near 633 nm missed the measured one by 4 percentage points in the median, but by 19 to 28 in copper, TiN and AuAl₂, and in an earlier test by 38 in VN."}, "notes": ["The spectrum is that of independent particles, without local fields or spin–orbit coupling. The free electrons' damping isn't calculated, but taken as 0.1 eV. The transitions between bands are smeared by 0.1 eV, and their lifetimes, which would smooth peaks and dips, are left out.", "A reflectance is a flat surface's at normal incidence, and the colour is that of its mirror reflection in daylight. They and ε are means over polarisations. The film is free-standing and has that mean ε, and the sunlight is AM1.5G. The sphere is far smaller than the wavelength, and a value for a range is a mean over photon energy. The dip is the lowest clear local minimum from 390 to 750 nm, and its place is only rough.", "The lowest plasmon is taken as the first energy at which ε₁ rises through zero with an ε₂ under 2, or under 5 if that zero is sharp. The strongest peak of energy loss can lie far higher."], "values": {"unscreened_plasma_energy_of_free_electrons_eV": 3.93, "least_unscreened_plasma_energy_over_polarisations_eV": 3.08, "polarisation_of_plasmon_and_onset": "along b", "lowest_plasmon_eV": 4.81, "interband_onset_eV": null, "width_of_clear_window_above_plasmon_eV": 0.0, "reflectance_percent": {"450 nm": 55, "550 nm": 58, "633 nm": 56, "650 nm": 57}, "permittivity_at_633_nm": {"ε1": -4.1, "ε2": 14}, "dip_in_reflectance": {"wavelength_nm": 610, "reflectance_percent": 55}, "interband_ε2": {"0.5 eV": 72, "0.75 eV": 38, "1 eV": 32, "1.25 eV": 24, "1.5 eV": 23, "2 eV": 14, "3 eV": 8.4, "5 eV": 3.8}, "plasmonic_quality_−ε1/ε2_at_633_nm": 0.3, "colour_CIELAB": {"L*": 81, "a*": -3, "b*": 2, "C*": 4}, "sunlight_absorbed_by_an_opaque_piece_percent": 37, "daylight_through_a_10_nm_film_percent": 27, "width_of_hyperbolic_range_eV": 0.0, "absorption_of_a_small_sphere_in_water_um2_per_um3": {"400 to 700 nm": 22, "700 to 1350 nm": 5.7}, "mean_interband_ε2_from_800_to_2500_nm": 35}, "structure": {"cell": {"a": 7.183, "b": 4.304, "c": 8.096}, "sites": [["Ca", "4c", 0.0278, 0.25, 0.1773], ["Ni", "4c", 0.281, 0.25, 0.8748], ["In", "4c", 0.1501, 0.25, 0.5634]], "relaxed_in": "r²SCAN", "starting_structure": "a calculated one from the Alexandria database"}, "ground_state": {"method": "r²SCAN", "program": "dft", "energy_above_hull_meV_per_atom": 47, "magnetic_order": "none"}, "notes_on_the_results": {"notes": ["The free electrons' plasma energy is 3.93 eV (3.6 along a, 4.9 along b and 3.1 along c). The plasmon is given for light polarised along b, where the crystal conducts best. With the transitions between bands, the lowest plasmon lies at 4.81 eV, where that polarisation's ε₁ rises through zero and ε₂, with the free electrons' part, is 3.2. With such a loss a zero counts only if its width is under a fifth of its energy, and this one's width is 0.92 eV. By axis, the lowest plasmons are: none under 8 eV along a, 4.81 eV along b and none under 8 eV (a zero at 1.87 eV is too damped) along c.", "Up to 8 eV, the mean ε₂ of the transitions between bands has a local peak of 4.2 at 5.6 eV. For light polarised along b, the ε₂ of the transitions between bands is already over 1 at 0.3 eV, the lowest energy that is looked at, so no onset is given. It is over 1 at the plasmon, so no clear window, in which it would stay under 1, opens there.", "At 633 nm, by axis, ε is −7.2 + 15i along a, −8.4 + 12i along b and 3.5 + 14i along c. Depending on the polarisation, it reflects 61% along a, 63% along b and 44% along c, a contrast of 19 points.", "Between 0.5 and 5 eV, a small sphere of it in water absorbs with its most prominent peak at 4.64 eV, where its cross-section for each volume is 114 μm² per μm³ and ε is −2.6 + 3.9i for the polarisation that absorbs most. The sphere's plasmon needs ε₁ near −3.5 and a small ε₂.", "From 1.88 eV to 2.23 eV, ε₁ is negative for one polarisation and positive for another, and that is the widest of several such stretches. But to count as hyperbolic it has to be larger in size than ε₂ in both, and no such range is 0.05 eV wide. Within that stretch it comes nearest at 2.04 eV, where ε is −6.7 + 14i along a, −6.7 + 12i along b and 5.6 + 17i along c."]}, "run_times": {"this_property": ["r²SCAN single point with independent-particle optics (12 atoms, 240 k-points, 120-point k-mesh for the optics, 196 bands, k·p interpolation between the k-points): 3.3 min on 4 vCPUs (Intel Xeon)."]}}